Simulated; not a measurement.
{"formula": "SrAu2SnSe4", "space_group": "I222", "property": "refractive index and optical absorption", "method": {"name": "r²SCAN+rVV10 by independent particles, moved to HSE06's gap, without excitons, local fields, phonons or spin–orbit coupling", "program": "dft", "known_error": "In our tests on 54 crystals with direct gaps over 1.2 eV, it missed the refractive index measured below the gap by 3% on average, while Abbe numbers were about a quarter too high, and absorption near the edge was often only half the measured."}, "notes": ["If p, d or f levels of Au form a band edge, spin–orbit coupling mixes them, which can brighten a weak or forbidden transition, though not one that parity forbids, and can shrink the spread between polarisations.", "The onsets share the error of HSE06's gap. In our tests on 150 semiconductors to which it gave 1 to 4 eV, HSE06 missed the measured gap by 0.3 eV on average, and was up to about 1 eV too narrow in ionic ones.", "Coordinates of k are in the reciprocal axes of the conventional cell."], "caution": "Some of these results are doubtful; see the notes after them.", "values": {"refractive_index_at_long_wavelengths": 2.78, "electronic_permittivity": 7.72, "refractive_index_at_589_nm": 3.23, "refractive_index_at_589_nm_by_polarisation": {"along a": 3.39, "along b": 2.88, "along c": 3.39}, "birefringence_at_long_wavelengths": 0.328, "birefringence_at_589_nm": 0.505, "abbe_number": null, "onset_of_direct_absorption_at_1_per_μm_eV": 2.16, "onset_above_band_gap_eV": 0.85, "onset_of_direct_absorption_at_10_per_μm_eV": 2.47, "direct_absorption_at_589_nm_per_μm": 0.74, "efficiency_of_an_ideal_solar_cell_0.5_μm_thick_by_direct_absorption_percent": 13.2}, "structure": {"cell": {"a": 6.806, "b": 7.849, "c": 8.288}, "sites": [["Sr", "2a", 0, 0, 0], ["Au", "4h", 0.5, 0.3105, 0], ["Sn", "2d", 0, 0.5, 0], ["Se", "8k", 0.2136, 0.3077, 0.1776]], "relaxed_in": "r²SCAN+rVV10", "starting_structure": "a calculated one, made by putting other elements into a structure from the Materials Project or the Crystallography Open Database and relaxing it with the learned potential PET-OMat"}, "ground_state": {"method": "r²SCAN+rVV10", "program": "dft", "energy_above_hull_meV_per_atom": 54, "magnetic_order": "none"}, "notes_on_the_results": {"notes": ["Every transition is moved up by 0.43 eV, which makes the least direct gap 1.43 eV, as in HSE06. The band gap in HSE06 is 1.31 eV, and without phonons nothing is absorbed between the two.", "The transition across r²SCAN+rVV10's least direct gap, at the zone-boundary point k = (0, 0, 1), is weak: its Kane energy 2|p|²/m is 0.03 eV, as a mean over polarisations (0.00 along a, 0.09 along b and 0.00 along c). The first transition at that point whose mean Kane energy is 1 eV or more lies 1.18 eV higher.", "Direct absorption that is under 1 per μm, but can still matter in a thick piece, begins at the least direct gap of 1.43 eV.", "Some polarisation reaches 1 per μm at 2.10 eV, and at 2.27 eV all of them do, a spread of 0.18 eV. By axis, it is first reached at 2.17 eV along a, 2.27 eV along b and 2.10 eV along c.", "Up to 8 eV, the mean ε₂, smoothed, has peaks of 4.5 at 2.6 eV, 7.4 at 3.2 eV, 9.8 at 3.8 eV and 10 at 5.1 eV.", "Light of 589 nm lies above the direct gap, so the index there is the real part of a complex one, which we haven't tested and which can change fast with the wavelength. The mean index rises by 0.5074 from 656 to 486 nm, for an Abbe number of 4.4, which doesn't count, since the crystal absorbs at or near those wavelengths.", "Sunlight (AM1.5G) offers 35.6 mA/cm² above the band gap of 1.31 eV, of which a film 500 nm thick on a mirror, with no reflection at its front, absorbs 14.4 by direct transitions. With only the radiative loss of a perfect absorber with that gap, a film's efficiency would be 13.2%.", "The remaining notes are on the crystal's structure and ground state.", "At its size, the gap in r²SCAN+rVV10 is typically 20 to 40% too narrow, by our tests, and can be under half the real one."]}, "run_times": {"this_property": ["HSE06 single point with band energies (8 atoms, 4×4×4 k-mesh, bands at 1 k-point): 46 s on 16 vCPUs (Intel Xeon).", "r²SCAN+rVV10 single point with independent-particle optics, 2 runs (8 atoms, 144 k-points): 37 s (1 k-point for the optics, 18 empty bands) and 7.3 min (45 empty bands) on 4 vCPUs (AMD EPYC).", "Together these used 44 vCPU-minutes."]}}